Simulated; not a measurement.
{"series": "Ions by the loss of H from GeHₙ, in the gas", "what_changes": "the number of H ligands, n", "about": "These values are gathered from the members' own records, and the series may have further members that aren't given here. A pair of members is compared in the methods that have both. The methods disagree on it if two put it in opposite orders, each by more than any stated margin, and it's otherwise too close to tell if one is within that margin. Signs are counted likewise. A percentage is null where the mean size is within the margin. Agreement between methods doesn't show that they're right.", "quantities": [{"quantity": "the threshold at 0 K of dissociative attachment, with the electron on what is lost, in eV", "methods_and_checks": ["A threshold is the least energy that an electron has to bring for the parts at rest, with no barrier or resonance calculated, and a negative one means that the step gives out energy. Single points in PySCF, in a triple-zeta basis with diffuse functions (quadruple zeta for CCSD(T)), on ωB97X-D3(BJ) structures, with a shared spin–orbit shift and, unless the value is vertical, zero-point energy. A member may never have been made. Each ion has the lowest form that any start reached. Other isomers weren't searched for, and may lie lower. Thresholds of attachment aren't checked against measurements."], "members": [{"member": "e⁻ + GeH → Ge + H⁻", "note": "One determinant may give only part of the spin–orbit lowering of the free Ge, so thresholds that produce it may be too high.", "ωB97M-V": 2.04, "PBE0-D3(BJ)": 2.15, "r²SCAN-D4": 2.13, "B2GP-PLYP-D3(BJ)": 2.23, "CCSD(T)": 2.07}, {"member": "e⁻ + GeH2 → GeH + H⁻", "ωB97M-V": 2.14, "PBE0-D3(BJ)": 2.23, "r²SCAN-D4": 2.17, "B2GP-PLYP-D3(BJ)": 2.33, "CCSD(T)": 2.2}, {"member": "e⁻ + GeH3 → GeH2 + H⁻", "ωB97M-V": 1.6, "PBE0-D3(BJ)": 1.87, "r²SCAN-D4": 1.93, "B2GP-PLYP-D3(BJ)": 1.9, "CCSD(T)": 1.72}, {"member": "e⁻ + GeH4 → GeH3 + H⁻", "ωB97M-V": 2.79, "PBE0-D3(BJ)": 2.88, "r²SCAN-D4": 2.8, "B2GP-PLYP-D3(BJ)": 3.01, "CCSD(T)": 2.88}], "agreement": {"margin": 0.05, "all methods": {"on_each_member's_sign": {"agree": 4, "disagree": 0}, "on_each_pair's_order": {"agree": 5, "disagree": 0, "too_close_to_tell": 1}}, "PBE0-D3(BJ) against ωB97M-V": {"on_each_member's_sign": {"agree": 4, "disagree": 0}, "on_each_pair's_order": {"agree": 6, "disagree": 0}, "mean_difference": 0.14, "mean_absolute_difference_as_percent_of_the_mean_size": 6.5, "mean_absolute_difference_in_changes_between_members_as_percent_of_their_mean_size": 15.3}, "r²SCAN-D4 against ωB97M-V": {"on_each_member's_sign": {"agree": 4, "disagree": 0}, "on_each_pair's_order": {"agree": 5, "disagree": 0, "too_close_to_tell": 1}, "mean_difference": 0.115, "mean_absolute_difference_as_percent_of_the_mean_size": 5.4, "mean_absolute_difference_in_changes_between_members_as_percent_of_their_mean_size": 27.8}, "B2GP-PLYP-D3(BJ) against ωB97M-V": {"on_each_member's_sign": {"agree": 4, "disagree": 0}, "on_each_pair's_order": {"agree": 6, "disagree": 0}, "mean_difference": 0.225, "mean_absolute_difference_as_percent_of_the_mean_size": 10.5, "mean_absolute_difference_in_changes_between_members_as_percent_of_their_mean_size": 9.8}, "CCSD(T) against ωB97M-V": {"on_each_member's_sign": {"agree": 4, "disagree": 0}, "on_each_pair's_order": {"agree": 6, "disagree": 0}, "mean_difference": 0.075, "mean_absolute_difference_as_percent_of_the_mean_size": 3.5, "mean_absolute_difference_in_changes_between_members_as_percent_of_their_mean_size": 8.2}}}, {"quantity": "the threshold at 0 K of dissociative ionisation, in eV", "methods_and_checks": ["A threshold is the least energy that an electron has to bring for the parts at rest, with no barrier or resonance calculated, and a negative one means that the step gives out energy. Single points in PySCF, in a triple-zeta basis with diffuse functions (quadruple zeta for CCSD(T)), on ωB97X-D3(BJ) structures, with a shared spin–orbit shift and, unless the value is vertical, zero-point energy. A member may never have been made. Each ion has the lowest form that any start reached. Other isomers weren't searched for, and may lie lower. The check that follows covers only the members that are marked as within it. On 16 measured thresholds of dissociative ionisation (of halomethanes, three hydrides and three carbonyls), ωB97M-V is off by a mean of 0.25 eV (2.1%), which passes the limit of 3% that was set beforehand, as do its trends."], "members": [{"member": "e⁻ + GeH → Ge⁺ + H + 2 e⁻", "ωB97M-V": 10.46, "PBE0-D3(BJ)": 10.56, "r²SCAN-D4": 10.76, "B2GP-PLYP-D3(BJ)": 10.45, "CCSD(T)": 10.59}, {"member": "e⁻ + GeH2 → GeH⁺ + H + 2 e⁻", "ωB97M-V": 10.58, "PBE0-D3(BJ)": 10.65, "r²SCAN-D4": 10.84, "B2GP-PLYP-D3(BJ)": 10.57, "CCSD(T)": 10.69}, {"member": "e⁻ + GeH3 → GeH2⁺ (as loosely held pieces) + H + 2 e⁻", "note": "GeH2⁺ has 2 stretched or broken Ge–H bonds (2.19 Å) and 1 new H–H contact at a bonding distance (0.77 Å). Without the long bonds, its pieces are Ge (Hirshfeld charge +0.82) and H2 (Hirshfeld charge +0.18). So this value isn't comparable with an intact ion's.", "ωB97M-V": 11.1, "PBE0-D3(BJ)": 11.25, "r²SCAN-D4": 11.51, "B2GP-PLYP-D3(BJ)": 11.15, "CCSD(T)": 11.33}, {"member": "e⁻ + GeH4 → GeH3⁺ + H + 2 e⁻", "ωB97M-V": 11.45, "PBE0-D3(BJ)": 11.47, "r²SCAN-D4": 11.63, "B2GP-PLYP-D3(BJ)": 11.42, "CCSD(T)": 11.58}], "agreement": {"margin": 0.05, "all methods": {"on_each_member's_sign": {"agree": 4, "disagree": 0}, "on_each_pair's_order": {"agree": 6, "disagree": 0}}, "PBE0-D3(BJ) against ωB97M-V": {"on_each_member's_sign": {"agree": 4, "disagree": 0}, "on_each_pair's_order": {"agree": 6, "disagree": 0}, "mean_difference": 0.085, "mean_absolute_difference_as_percent_of_the_mean_size": 0.8, "mean_absolute_difference_in_changes_between_members_as_percent_of_their_mean_size": 12.0}, "r²SCAN-D4 against ωB97M-V": {"on_each_member's_sign": {"agree": 4, "disagree": 0}, "on_each_pair's_order": {"agree": 6, "disagree": 0}, "mean_difference": 0.288, "mean_absolute_difference_as_percent_of_the_mean_size": 2.6, "mean_absolute_difference_in_changes_between_members_as_percent_of_their_mean_size": 20.9}, "B2GP-PLYP-D3(BJ) against ωB97M-V": {"on_each_member's_sign": {"agree": 4, "disagree": 0}, "on_each_pair's_order": {"agree": 6, "disagree": 0}, "mean_difference": 0.0, "mean_absolute_difference_as_percent_of_the_mean_size": 0.2, "mean_absolute_difference_in_changes_between_members_as_percent_of_their_mean_size": 6.9}, "CCSD(T) against ωB97M-V": {"on_each_member's_sign": {"agree": 4, "disagree": 0}, "on_each_pair's_order": {"agree": 6, "disagree": 0}, "mean_difference": 0.15, "mean_absolute_difference_as_percent_of_the_mean_size": 1.4, "mean_absolute_difference_in_changes_between_members_as_percent_of_their_mean_size": 10.3}}}, {"quantity": "the threshold at 0 K of dissociative attachment, with the electron on what remains, in eV", "methods_and_checks": ["A threshold is the least energy that an electron has to bring for the parts at rest, with no barrier or resonance calculated, and a negative one means that the step gives out energy. Single points in PySCF, in a triple-zeta basis with diffuse functions (quadruple zeta for CCSD(T)), on ωB97X-D3(BJ) structures, with a shared spin–orbit shift and, unless the value is vertical, zero-point energy. A member may never have been made. Each ion has the lowest form that any start reached. Other isomers weren't searched for, and may lie lower. Thresholds of attachment aren't checked against measurements."], "members": [{"member": "e⁻ + GeH → Ge⁻ + H", "ωB97M-V": 1.65, "PBE0-D3(BJ)": 1.42, "r²SCAN-D4": 1.37, "B2GP-PLYP-D3(BJ)": 1.58, "CCSD(T)": 1.52}, {"member": "e⁻ + GeH2 → GeH⁻ + H", "ωB97M-V": 1.84, "PBE0-D3(BJ)": 1.59, "r²SCAN-D4": 1.5, "B2GP-PLYP-D3(BJ)": 1.76, "CCSD(T)": 1.77}, {"member": "e⁻ + GeH3 → GeH2⁻ + H", "ωB97M-V": 1.35, "PBE0-D3(BJ)": 1.29, "r²SCAN-D4": 1.31, "B2GP-PLYP-D3(BJ)": 1.38, "CCSD(T)": 1.38}, {"member": "e⁻ + GeH4 → GeH3⁻ + H", "ωB97M-V": 1.92, "PBE0-D3(BJ)": 1.88, "r²SCAN-D4": 1.9, "B2GP-PLYP-D3(BJ)": 2.0, "CCSD(T)": 2.0}], "agreement": {"margin": 0.05, "all methods": {"on_each_member's_sign": {"agree": 4, "disagree": 0}, "on_each_pair's_order": {"agree": 6, "disagree": 0}}, "PBE0-D3(BJ) against ωB97M-V": {"on_each_member's_sign": {"agree": 4, "disagree": 0}, "on_each_pair's_order": {"agree": 6, "disagree": 0}, "mean_difference": -0.145, "mean_absolute_difference_as_percent_of_the_mean_size": 8.6, "mean_absolute_difference_in_changes_between_members_as_percent_of_their_mean_size": 42.1}, "r²SCAN-D4 against ωB97M-V": {"on_each_member's_sign": {"agree": 4, "disagree": 0}, "on_each_pair's_order": {"agree": 6, "disagree": 0}, "mean_difference": -0.17, "mean_absolute_difference_as_percent_of_the_mean_size": 10.1, "mean_absolute_difference_in_changes_between_members_as_percent_of_their_mean_size": 63.2}, "B2GP-PLYP-D3(BJ) against ωB97M-V": {"on_each_member's_sign": {"agree": 4, "disagree": 0}, "on_each_pair's_order": {"agree": 6, "disagree": 0}, "mean_difference": -0.01, "mean_absolute_difference_as_percent_of_the_mean_size": 3.8, "mean_absolute_difference_in_changes_between_members_as_percent_of_their_mean_size": 30.5}, "CCSD(T) against ωB97M-V": {"on_each_member's_sign": {"agree": 4, "disagree": 0}, "on_each_pair's_order": {"agree": 6, "disagree": 0}, "mean_difference": -0.0225, "mean_absolute_difference_as_percent_of_the_mean_size": 4.6, "mean_absolute_difference_in_changes_between_members_as_percent_of_their_mean_size": 38.4}}}]}